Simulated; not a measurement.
{"material": "Be(0001) on YB₂(10−11) (aluminium diboride structure)", "family": "metal films on borides", "design": {"metal": "Be(0001)", "substrate": "YB2(10-11)"}, "interface": "Be(0001) on YB₂(10−11) (aluminium diboride structure)", "metal_structure": "hcp", "model": "A clean film on a clean face, at 0 K. It is strained to a common cell with at least six of its atoms to a layer, and never to a smaller one or a multiple of that, even where the two lattices match, so it usually meets the face at many different sites. The work of adhesion is the work to part them, or twice the metal's surface energy if that is less. The contact angle follows from it by the Young–Dupré equation.", "method": "r²SCAN+rVV10 with PAW at 450 eV, in the DFT code. The learned potential PET-MAD searched for the face's reconstruction and the film's placing, and DFT relaxed the lowest that it found, with the ceramic's lower half held and the film's outer layers rigid. There is no dipole correction. Each material's crystal and surface energy, and an insulator's band edges, were calculated once beforehand, and aren't among this design's timed runs.", "check_against_measurements": {"summary": "The work of adhesion was compared with published wetting, mostly read at second hand (Samsonov 1973, Passerone 2006 and 2007, and others). Nearly all is of liquid drops, whose works were divided by 0.78, the median ratio of the liquids' measured tensions to the calculated surface energies. On 18 pairs, changes were 1.21 J/m² off, against 1.36 for predicting none. All 18 were calculated to wet fully, though 13 were measured at over 90°, perhaps on oxidised faces. Each value is then twice the metal's surface energy, whatever the substrate. With one disputed pair, Cu on TiB₂, the method is no better than predicting no change. The height is unchecked. Those pairs are all on TiB₂, ZrB₂ and HfB₂, so the other borides are unchecked, as are films of Sb, Bi and compounds.", "properties": {"work of adhesion": {"bar": "missed, with an error in a change of 1.21 J/m² where at most 0.45 was allowed, and 55% of signs right where 80% were needed", "least_change_taken_as_resolved": "1.3 J/m²"}}}, "caution": "Some of these results are doubtful; see the notes after them.", "work_of_adhesion_J_per_m2": 2.5, "work_to_part_J_per_m2": 2.5, "work_to_part_before_sides_relax_J_per_m2": 3.71, "work_to_part_by_PET_MAD_J_per_m2": 2.18, "given_back_as_sides_relax_J_per_m2": {"film": 0.85, "ceramic": 0.35}, "contact_angle_degrees": 75, "metal_surface_energy_J_per_m2": 1.99, "ceramic_surface_energy_mean_of_both_faces_J_per_m2": 2.04, "first_layer_above_highest_ceramic_atom_angstrom": 1.91, "first_layer_to_nearest_ceramic_atom": {"Be–B": {"least_angstrom": 1.99, "mean_angstrom": 2.58, "film_atoms": 18, "film_atoms_near_the_least": 9, "near_means_within_angstrom": 0.35}, "Be–Y": {"least_angstrom": 2.62, "mean_angstrom": 2.84, "film_atoms": 18, "film_atoms_near_the_least": 15, "near_means_within_angstrom": 0.35}}, "in_the_top_angstrom_of_a_cell_of_the_bare_face": "1 Y and 2 B", "area_angstrom2": 79.0, "film_principal_strains": [0.0208, -0.0276], "angle_as_laid_between_film_shortest_in_plane_bond_and_face_shortest_repeat_degrees": 13.6, "k_mesh": [4, 2, 1], "crystals": ["YB₂ is indexed in P6/mmm, with a = 3.294 Å, c = 3.857 Å, as DFT relaxed it. It started from the Crystallography Open Database's entry 1510853, which PET-MAD relaxed first."], "structure_relaxed_by_PET_MAD": {"cell_angstrom": [[2.933, -6.232, 0.0], [11.215, 3.116, 0.0], [0.0, 0.0, 25.905]], "elements": ["B", "B", "B", "B", "B", "Y", "Y", "Y", "Y", "Y", "B", "B", "B", "B", "B", "B", "B", "B", "B", "B", "Y", "Y", "Y", "Y", "Y", "B", "B", "B", "B", "B", "B", "B", "B", "B", "B", "Y", "Y", "Y", "Y", "Y", "B", "B", "B", "B", "B", "B", "B", "B", "B", "B", "Y", "Y", "Y", "Y", "Y", "B", "B", "B", "B", "B", "Be", "Be", "Be", "Be", "Be", "Be", "Be", "Be", "Be", "Be", "Be", "Be", "Be", "Be", "Be", "Be", "Be", "Be", "Be", "Be", "Be", "Be", "Be", "Be", "Be", "Be", "Be", "Be", "Be", "Be", "Be", "Be", "Be", "Be", "Be", "Be", "Be", "Be", "Be", "Be", "Be", "Be", "Be", "Be", "Be", "Be", "Be", "Be", "Be", "Be", "Be", "Be", "Be", "Be", "Be", "Be", "Be", "Be", "Be", "Be", "Be", "Be", "Be", "Be", "Be", "Be", "Be", "Be", "Be", "Be", "Be", "Be"], "positions_angstrom": [[5.716, -0.222, 5.525], [0.643, -0.222, 5.525], [9.718, -3.338, 5.525], [4.646, -3.338, 5.525], [10.788, -0.222, 5.525], [8.249, -1.092, 5.5], [3.177, -1.092, 5.5], [9.319, 2.024, 5.5], [7.18, -4.208, 5.5], [2.107, -4.208, 5.5], [5.704, -1.96, 6.014], [11.847, 1.156, 6.014], [6.774, 1.156, 6.014], [4.635, -5.076, 6.014], [10.777, -1.96, 6.014], [6.87, -2.36, 7.512], [1.797, -2.36, 7.512], [7.94, 0.756, 7.512], [2.867, 0.756, 7.512], [11.942, -2.36, 7.512], [5.332, -0.09, 7.958], [0.259, -0.09, 7.958], [9.335, -3.206, 7.958], [4.262, -3.206, 7.958], [10.404, -0.09, 7.958], [7.885, -0.966, 8.277], [2.813, -0.966, 8.277], [8.955, 2.15, 8.277], [6.816, -4.082, 8.277], [12.958, -0.966, 8.277], [8.946, -1.327, 9.842], [3.89, -1.341, 9.871], [10.015, 1.786, 9.83], [7.894, -4.451, 9.864], [2.821, -4.452, 9.845], [6.42, -2.212, 10.264], [1.365, -2.227, 10.199], [7.496, 0.909, 10.222], [5.374, -5.329, 10.19], [11.502, -2.19, 10.207], [8.941, -3.067, 10.606], [3.88, -3.077, 10.606], [10.006, 0.054, 10.587], [4.952, 0.044, 10.638], [14.014, -3.082, 10.568], [6.026, -0.326, 12.161], [0.952, -0.339, 11.998], [10.043, -3.418, 12.037], [4.943, -3.485, 12.11], [11.047, -0.29, 12.07], [8.569, -1.196, 12.54], [3.457, -1.204, 12.577], [9.652, 1.982, 12.508], [7.516, -4.334, 12.608], [2.453, -4.346, 12.574], [5.896, -2.044, 12.931], [12.101, 1.026, 12.818], [7.088, 1.122, 12.815], [4.856, -5.227, 12.682], [11.012, -1.978, 12.876], [15.894, -5.799, 14.74], [14.036, -1.928, 15.156], [15.11, 0.14, 14.979], [15.074, -3.556, 13.963], [16.222, -1.913, 14.736], [17.375, 0.01, 14.91], [21.498, -4.433, 15.042], [17.119, -4.036, 15.179], [18.362, -2.187, 15.127], [19.532, -0.251, 15.141], [20.772, 1.579, 15.041], [19.302, -4.199, 14.841], [20.532, -2.297, 14.766], [21.378, -0.348, 13.994], [23.016, 1.26, 14.792], [22.838, -2.549, 14.882], [24.312, -0.793, 15.162], [24.983, -3.082, 14.059], [12.885, -0.985, 16.736], [13.859, -3.093, 16.933], [15.092, -1.161, 16.815], [14.804, -5.09, 16.725], [16.03, -3.2, 16.783], [17.289, -1.326, 16.77], [18.508, 0.567, 16.821], [16.994, -5.325, 16.823], [18.253, -3.425, 16.863], [19.514, -1.528, 16.851], [20.734, 0.371, 16.833], [16.294, 0.757, 16.764], [20.453, -3.565, 16.716], [21.7, -1.694, 16.756], [22.924, 0.197, 16.782], [22.675, -3.772, 16.811], [23.855, -1.881, 16.86], [21.939, 2.281, 16.717], [15.889, -5.933, 18.62], [13.934, -1.779, 18.62], [15.151, 0.125, 18.62], [14.911, -3.856, 18.62], [16.128, -1.952, 18.62], [17.346, -0.048, 18.62], [21.496, -4.375, 18.62], [17.106, -4.029, 18.62], [18.324, -2.125, 18.62], [19.541, -0.221, 18.62], [20.758, 1.683, 18.62], [19.301, -4.202, 18.62], [20.519, -2.298, 18.62], [21.736, -0.394, 18.62], [22.953, 1.51, 18.62], [22.714, -2.471, 18.62], [23.931, -0.567, 18.62], [24.909, -2.644, 18.62], [12.876, -1.029, 20.404], [13.854, -3.106, 20.404], [15.071, -1.202, 20.404], [14.831, -5.183, 20.404], [16.049, -3.279, 20.404], [17.266, -1.375, 20.404], [18.483, 0.529, 20.404], [17.026, -5.356, 20.404], [18.244, -3.452, 20.404], [19.461, -1.548, 20.404], [20.678, 0.356, 20.404], [16.288, 0.702, 20.404], [20.439, -3.625, 20.404], [21.656, -1.721, 20.404], [22.873, 0.183, 20.404], [22.634, -3.798, 20.404], [23.851, -1.894, 20.404], [21.896, 2.26, 20.404]]}, "structure_relaxed_by_DFT": {"cell_angstrom": [[2.933, -6.232, 0.0], [11.215, 3.116, 0.0], [0.0, 0.0, 25.905]], "elements": ["B", "B", "B", "B", "B", "Y", "Y", "Y", "Y", "Y", "B", "B", "B", "B", "B", "B", "B", "B", "B", "B", "Y", "Y", "Y", "Y", "Y", "B", "B", "B", "B", "B", "B", "B", "B", "B", "B", "Y", "Y", "Y", "Y", "Y", "B", "B", "B", "B", "B", "B", "B", "B", "B", "B", "Y", "Y", "Y", "Y", "Y", "B", "B", "B", "B", "B", "Be", "Be", "Be", "Be", "Be", "Be", "Be", "Be", "Be", "Be", "Be", "Be", "Be", "Be", "Be", "Be", "Be", "Be", "Be", "Be", "Be", "Be", "Be", "Be", "Be", "Be", "Be", "Be", "Be", "Be", "Be", "Be", "Be", "Be", "Be", "Be", "Be", "Be", "Be", "Be", "Be", "Be", "Be", "Be", "Be", "Be", "Be", "Be", "Be", "Be", "Be", "Be", "Be", "Be", "Be", "Be", "Be", "Be", "Be", "Be", "Be", "Be", "Be", "Be", "Be", "Be", "Be", "Be", "Be", "Be", "Be", "Be"], "positions_angstrom": [[5.716, -0.222, 5.525], [0.643, -0.222, 5.525], [9.718, -3.338, 5.525], [4.646, -3.338, 5.525], [10.788, -0.222, 5.525], [8.249, -1.092, 5.5], [3.177, -1.092, 5.5], [9.319, 2.024, 5.5], [7.18, -4.208, 5.5], [2.107, -4.208, 5.5], [5.704, -1.96, 6.014], [11.847, 1.156, 6.014], [6.774, 1.156, 6.014], [4.635, -5.076, 6.014], [10.777, -1.96, 6.014], [6.87, -2.36, 7.512], [1.797, -2.36, 7.512], [7.94, 0.756, 7.512], [2.867, 0.756, 7.512], [11.942, -2.36, 7.512], [5.332, -0.09, 7.958], [0.259, -0.09, 7.958], [9.335, -3.206, 7.958], [4.262, -3.206, 7.958], [10.404, -0.09, 7.958], [7.885, -0.966, 8.277], [2.813, -0.966, 8.277], [8.955, 2.15, 8.277], [6.816, -4.082, 8.277], [12.958, -0.966, 8.277], [8.935, -1.324, 9.834], [3.882, -1.337, 9.851], [10.008, 1.79, 9.812], [7.884, -4.447, 9.848], [2.801, -4.449, 9.83], [6.415, -2.208, 10.222], [1.355, -2.22, 10.179], [7.493, 0.915, 10.194], [5.364, -5.327, 10.168], [11.493, -2.181, 10.179], [8.925, -3.065, 10.601], [3.863, -3.069, 10.588], [9.992, 0.068, 10.582], [4.938, 0.047, 10.623], [14.0, -3.077, 10.559], [6.01, -0.321, 12.103], [0.933, -0.348, 11.978], [10.04, -3.42, 12.013], [4.909, -3.466, 12.039], [11.019, -0.286, 12.052], [8.551, -1.192, 12.506], [3.438, -1.192, 12.556], [9.638, 1.996, 12.477], [7.505, -4.323, 12.575], [2.439, -4.346, 12.532], [5.899, -2.052, 12.85], [12.091, 1.02, 12.765], [7.106, 1.111, 12.779], [4.852, -5.222, 12.657], [11.005, -2.01, 12.795], [15.912, -5.837, 14.696], [14.018, -1.913, 15.081], [15.119, 0.132, 14.91], [15.031, -3.608, 13.988], [16.232, -1.932, 14.726], [17.367, -0.005, 14.844], [21.5, -4.472, 14.981], [17.144, -4.064, 15.128], [18.368, -2.203, 15.068], [19.52, -0.253, 15.072], [20.765, 1.57, 14.967], [19.32, -4.213, 14.747], [20.497, -2.308, 14.699], [21.4, -0.349, 13.999], [23.007, 1.292, 14.716], [22.766, -2.546, 14.77], [24.208, -0.769, 15.089], [24.958, -2.955, 14.134], [12.896, -0.998, 16.686], [13.869, -3.102, 16.849], [15.106, -1.169, 16.747], [14.813, -5.111, 16.667], [16.025, -3.219, 16.698], [17.304, -1.351, 16.726], [18.513, 0.561, 16.754], [17.003, -5.34, 16.766], [18.254, -3.432, 16.816], [19.522, -1.537, 16.795], [20.746, 0.357, 16.744], [16.291, 0.747, 16.697], [20.451, -3.567, 16.638], [21.71, -1.69, 16.683], [22.935, 0.2, 16.709], [22.671, -3.775, 16.738], [23.861, -1.899, 16.795], [21.949, 2.294, 16.609], [15.898, -5.942, 18.557], [13.943, -1.787, 18.557], [15.16, 0.117, 18.557], [14.921, -3.864, 18.557], [16.138, -1.96, 18.557], [17.356, -0.056, 18.557], [21.506, -4.384, 18.557], [17.116, -4.037, 18.557], [18.333, -2.133, 18.557], [19.55, -0.229, 18.557], [20.768, 1.675, 18.557], [19.311, -4.21, 18.557], [20.528, -2.306, 18.557], [21.746, -0.402, 18.557], [22.963, 1.502, 18.557], [22.723, -2.479, 18.557], [23.941, -0.575, 18.557], [24.918, -2.652, 18.557], [12.886, -1.037, 20.342], [13.863, -3.114, 20.342], [15.081, -1.21, 20.342], [14.841, -5.191, 20.342], [16.058, -3.287, 20.342], [17.276, -1.383, 20.342], [18.493, 0.521, 20.342], [17.036, -5.364, 20.342], [18.253, -3.46, 20.342], [19.471, -1.556, 20.342], [20.688, 0.348, 20.342], [16.298, 0.694, 20.342], [20.448, -3.633, 20.342], [21.666, -1.729, 20.342], [22.883, 0.175, 20.342], [22.643, -3.806, 20.342], [23.861, -1.902, 20.342], [21.905, 2.252, 20.342]]}, "notes_on_the_results": {"warnings": ["The first layer has been pulled out of shape. For 2 of its 18 Be, the nearest atom of the film's other layers is 2.91 Å away, against 2.19 Å as it was laid. Parting the film just behind that layer wasn't calculated.", "The ceramic's top, from which the height is taken, is at its highest B, and 0.24 Å above the bare face's. Of the atoms in its outer 1 Å, 4 of 10 B have risen by 0.19 to 0.27 Å, 1 of 10 B has sunk by 0.11 Å and 2 of 5 Y have sunk by 0.11 to 0.14 Å. The rest have kept their heights within 0.1 Å."]}, "run_times": ["search of a film's placings with PET-MAD (132 atoms): 147 s on 16 vCPUs (AMD EPYC).", "r²SCAN+rVV10 relaxation of a slab, 5 runs (60 to 132 atoms): 30 to 277 s each on 16 vCPUs (AMD EPYC)."]}